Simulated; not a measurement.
{"formula": "Cd6PdO8", "space_group": "Fm-3m", "property": "electric field gradients and quadrupole couplings", "method": {"name": "r²SCAN", "program": "dft", "known_error": "In our tests on 74 crystals, 83 quadrupole couplings of various elements lay typically 10% from the measured ones, and within 25% four times in five, though small ones can be far off."}, "notes": ["The gradients are for atoms at rest. Vzz is the tensor's principal value of largest size. A coupling is the size of eQVzz/h, for the isotope's tabulated quadrupole moment Q (Stone, IAEA, INDC(NDS)-0833, 2021). A site's number counts its element's sites in the structure's order.", "The remaining notes are on the crystal's structure and ground state.", "The gap of an oxide of Zn, Cd, In or tetravalent Sn in r²SCAN is often half the real one."], "values": {"sites": {"Cd": {"Vzz_1e21_V_per_m2": 6.19, "asymmetry": 0.49}, "Pd": {"Vzz_1e21_V_per_m2": 0.0}, "O1": {"Vzz_1e21_V_per_m2": 0.0}, "O2": {"Vzz_1e21_V_per_m2": 7.49, "asymmetry": 0.0, "Vzz_axis": "along ⟨100⟩ (towards a neighbouring Pd)", "isotope": "17O", "quadrupole_coupling_size_MHz": 4.64, "highest_NQR_line_MHz": 1.39}}}, "structure": {"cell": {"a": 9.314}, "sites": [["Cd", "24d", 0, 0.25, 0.25], ["Pd", "4a", 0, 0, 0], ["O", "8c", 0.25, 0.25, 0.25], ["O", "24e", 0.217, 0, 0]], "relaxed_in": "r²SCAN", "starting_structure": "a calculated one, made by putting other elements into a structure from the Materials Project or the Crystallography Open Database and relaxing it with the learned potential PET-OMat"}, "ground_state": {"method": "r²SCAN", "program": "dft", "energy_above_hull_meV_per_atom": 0, "magnetic_order": "none"}, "notes_on_the_results": {"notes": ["By Löwdin's projections, O2's p orbital along the axis of Vzz holds 1.56 electrons, and the two across it 1.80 each on average. These counts move charge from anions to cations, so they compare only between sites with like neighbours, and to about 0.03 electron. In our tests such counts followed large changes of a gradient, but not always those of about 10%."]}, "run_times": {"this_property": ["r²SCAN single point with electric field gradients (15 atoms, 6×6×6 k-mesh): 5 s on 4 vCPUs (AMD EPYC).", "r²SCAN single point (15 atoms, 6×6×6 k-mesh): 5 s on 4 vCPUs (AMD EPYC).", "Together these used 40 vCPU-seconds."]}}